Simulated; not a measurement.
{"material": "amorphous Si₀.₈Er₀.₂O₁.₉ on GaN", "family": "amorphous insulators on GaN and silicon carbide", "design": {"channel": "GaN", "host": "Si", "guest": "Er", "share": 0.2, "nitrogen": 0}, "what": "one periodic stack of amorphous Si₀.₈Er₀.₂O₁.₉ and GaN(0001), with two interfaces", "formula": "Er8Ga120H18N120O85Si32", "method": "Quenched from the melt with the learned potential PET-MAD, and partly relaxed in r²SCAN (our DFT code) with the channel's inner planes held. The barriers use this stack's line-up, HSE06 edges for the channel, and dielectric-dependent PBE0 edges for the vibrating glass. The channel is two mirrored halves, whose backs are capped with hydrogen and face each other across a gap.", "check_against_measurements": {"summary": "Barriers for holes were compared with 18 photoemission values from three groups, mostly of simple oxides on GaN. A change of insulator within one group's values was 0.63 eV off, against 1.03 eV for predicting no change, but among the metal oxides alone it was hardly better than predicting no change. Barriers for electrons failed the same check (1.6 eV off, no better than no change), and oxynitrides, the interface's own dipole and the other properties are unchecked.", "properties": {"barrier for holes": {"bar": "missed, with an error in a change of 0.63 eV, where 0.5 was allowed and predicting no change gives 1.03", "least_change_taken_as_resolved": "0.65 eV"}}, "failed": {"barrier for electrons": "an error in a change of 1.63 eV, against a bar of 0.50 and 1.60 for predicting no change"}}, "known_limit": "Against 12 measured cases on GaN and SiC, ten of this method's conduction edges were within about 0.8 eV, as often high as low. MgO's was about 3 eV too low, and that of an oxide of Al and Ti 1.5 eV too high. So a change in the barrier for electrons between insulators was no better than predicting none. Where our DFT code holds a lanthanide's 4f shell in the core, it uses pslibrary's PAW files with an added f projector. That projector was set by agreement with VASP, so a repeat in VASP isn't wholly independent.", "caveats": ["The learned potential treated Er as Y. DFT has Er with its 4f shell in the core, so the edges leave out any 4f levels.", "By our own rule, a cell is partly crystallised if its cations' strongest Bragg peak is over half a perfect crystal's. Glassy ones have 0.15 to 0.4 of it, and some lie between.", "The hybrid's gaps of these glasses can miss those of real films by about 2 eV either way. Silica's is 9.9 eV against a measured 8.9 (Afanas'ev and Stesmans, 2000), and MgO's barriers on GaN are 2.3 eV for holes and 0.1 for electrons, against a measured 1.2 and 2.8 (Supardan and colleagues, 2019)."], "against_photoemission": "This very pair wasn't compared. In the check's SiO₂ on GaN, the barrier for holes is within 0.1 eV of the median of 2 series of measurements (whose values span 1.2 eV). This design may miss by another amount.", "quench_ps": 13.8, "partly_crystallised": false, "strongest_bragg_peak_of_the_cations": 0.255, "barriers_ev": {"electrons": 3.317, "holes": 1.907}, "r2scan_gap_at_one_k_point_ev": 2.305, "largest_force_left_ev_angstrom": 0.034, "structure_from_learned_potential": {"lattice_angstrom": [[9.567, 5.524, 0.0], [-9.567, 5.524, 0.0], [0.0, 0.0, 46.646]], "sites_fractional": [["Ga", 0.0158, 0.4961, 0.6018], ["Ga", 0.177, 0.8513, 0.6003], ["Ga", 0.998, 0.0005, 0.6024], ["Ga", 0.1759, 0.3391, 0.6019], ["Ga", 0.3421, 0.6752, 0.6015], ["Ga", 0.3283, 0.1601, 0.6015], ["Ga", 0.4972, 0.4988, 0.6043], ["Ga", 0.6688, 0.8314, 0.5968], ["Ga", 0.5085, 0.0025, 0.6005], ["Ga", 0.6709, 0.3332, 0.6029], ["Ga", 0.8369, 0.6689, 0.6021], ["Ga", 0.8324, 0.1617, 0.6025], ["N", 0.1711, 0.675, 0.5896], ["N", 0.3467, 0.0047, 0.5853], ["N", 0.1642, 0.1639, 0.5876], ["N", 0.3375, 0.5075, 0.5874], ["N", 0.5036, 0.8345, 0.586], ["N", 0.501, 0.332, 0.59], ["N", 0.668, 0.6621, 0.5867], ["N", 0.8351, 0.9997, 0.5865], ["N", 0.6728, 0.171, 0.5875], ["N", 0.8443, 0.5017, 0.5906], ["N", 0.0036, 0.8362, 0.5885], ["N", 0.0003, 0.3254, 0.5877], ["Ga", 0.1674, 0.668, 0.5465], ["Ga", 0.3355, 0.001, 0.5447], ["Ga", 0.166, 0.1661, 0.5461], ["Ga", 0.3345, 0.501, 0.5461], ["Ga", 0.4997, 0.8333, 0.545], ["Ga", 0.5001, 0.3334, 0.5471], ["Ga", 0.6662, 0.6649, 0.5456], ["Ga", 0.8345, 0.001, 0.5454], ["Ga", 0.6676, 0.1674, 0.5461], ["Ga", 0.8347, 0.5001, 0.547], ["Ga", 1.0, 0.834, 0.5463], ["Ga", 0.9997, 0.3313, 0.546], ["N", 0.0, 0.5, 0.5321], ["N", 0.1667, 0.8333, 0.5321], ["N", 0.0, 0.0, 0.5321], ["N", 0.1667, 0.3333, 0.5321], ["N", 0.3333, 0.6667, 0.5321], ["N", 0.3333, 0.1667, 0.5321], ["N", 0.5, 0.5, 0.5321], ["N", 0.6667, 0.8333, 0.5321], ["N", 0.5, 0.0, 0.5321], ["N", 0.6667, 0.3333, 0.5321], ["N", 0.8333, 0.6667, 0.5321], ["N", 0.8333, 0.1667, 0.5321], ["Ga", 0.0, 0.5, 0.4901], ["Ga", 0.1667, 0.8333, 0.4901], ["Ga", 0.0, 0.0, 0.4901], ["Ga", 0.1667, 0.3333, 0.4901], ["Ga", 0.3333, 0.6667, 0.4901], ["Ga", 0.3333, 0.1667, 0.4901], ["Ga", 0.5, 0.5, 0.4901], ["Ga", 0.6667, 0.8333, 0.4901], ["Ga", 0.5, 0.0, 0.4901], ["Ga", 0.6667, 0.3333, 0.4901], ["Ga", 0.8333, 0.6667, 0.4901], ["Ga", 0.8333, 0.1667, 0.4901], ["N", 0.1667, 0.6667, 0.4764], ["N", 0.3333, 1.0, 0.4764], ["N", 0.1667, 0.1667, 0.4764], ["N", 0.3333, 0.5, 0.4764], ["N", 0.5, 0.8333, 0.4764], ["N", 0.5, 0.3333, 0.4764], ["N", 0.6667, 0.6667, 0.4764], ["N", 0.8333, 1.0, 0.4764], ["N", 0.6667, 0.1667, 0.4764], ["N", 0.8333, 0.5, 0.4764], ["N", 0.0, 0.8333, 0.4764], ["N", 1.0, 0.3333, 0.4764], ["Ga", 0.1667, 0.6667, 0.4345], ["Ga", 0.3333, 1.0, 0.4345], ["Ga", 0.1667, 0.1667, 0.4345], ["Ga", 0.3333, 0.5, 0.4345], ["Ga", 0.5, 0.8333, 0.4345], ["Ga", 0.5, 0.3333, 0.4345], ["Ga", 0.6667, 0.6667, 0.4345], ["Ga", 0.8333, 1.0, 0.4345], ["Ga", 0.6667, 0.1667, 0.4345], ["Ga", 0.8333, 0.5, 0.4345], ["Ga", 0.0, 0.8333, 0.4345], ["Ga", 1.0, 0.3333, 0.4345], ["N", 0.0, 0.5, 0.4207], ["N", 0.1667, 0.8333, 0.4207], ["N", 0.0, 0.0, 0.4207], ["N", 0.1667, 0.3333, 0.4207], ["N", 0.3333, 0.6667, 0.4207], ["N", 0.3333, 0.1667, 0.4207], ["N", 0.5, 0.5, 0.4207], ["N", 0.6667, 0.8333, 0.4207], ["N", 0.5, 0.0, 0.4207], ["N", 0.6667, 0.3333, 0.4207], ["N", 0.8333, 0.6667, 0.4207], ["N", 0.8333, 0.1667, 0.4207], ["Ga", 0.0, 0.5, 0.3788], ["Ga", 0.1667, 0.8333, 0.3788], ["Ga", 0.0, 0.0, 0.3788], ["Ga", 0.1667, 0.3333, 0.3788], ["Ga", 0.3333, 0.6667, 0.3788], ["Ga", 0.3333, 0.1667, 0.3788], ["Ga", 0.5, 0.5, 0.3788], ["Ga", 0.6667, 0.8333, 0.3788], ["Ga", 0.5, 0.0, 0.3788], ["Ga", 0.6667, 0.3333, 0.3788], ["Ga", 0.8333, 0.6667, 0.3788], ["Ga", 0.8333, 0.1667, 0.3788], ["N", 0.1667, 0.6667, 0.3651], ["N", 0.3333, 1.0, 0.3651], ["N", 0.1667, 0.1667, 0.3651], ["N", 0.3333, 0.5, 0.3651], ["N", 0.5, 0.8333, 0.3651], ["N", 0.5, 0.3333, 0.3651], ["N", 0.6667, 0.6667, 0.3651], ["N", 0.8333, 1.0, 0.3651], ["N", 0.6667, 0.1667, 0.3651], ["N", 0.8333, 0.5, 0.3651], ["N", 0.0, 0.8333, 0.3651], ["N", 1.0, 0.3333, 0.3651], ["H", 0.3333, 1.0, 0.3432], ["H", 0.1667, 0.1667, 0.3432], ["H", 0.3333, 0.5, 0.3432], ["H", 0.5, 0.8333, 0.3432], ["H", 0.6667, 0.6667, 0.3432], ["H", 0.6667, 0.1667, 0.3432], ["H", 0.8333, 0.5, 0.3432], ["H", 0.0, 0.8333, 0.3432], ["H", 1.0, 0.3333, 0.3432], ["Ga", 0.0083, 0.5064, 0.997], ["Ga", 0.1644, 0.8382, 0.0014], ["Ga", 0.9958, 0.0011, 0.0035], ["Ga", 0.162, 0.3293, 0.9989], ["Ga", 0.3353, 0.6662, 0.9998], ["Ga", 0.3279, 0.1652, 0.0009], ["Ga", 0.5077, 0.4955, 0.999], ["Ga", 0.6654, 0.8355, 0.9997], ["Ga", 0.4911, 0.9974, 0.9983], ["Ga", 0.6582, 0.3455, 0.9994], ["Ga", 0.8325, 0.6714, 0.0025], ["Ga", 0.8283, 0.1709, 0.0024], ["N", 0.1686, 0.6709, 0.0134], ["N", 0.3309, 0.0014, 0.0146], ["N", 0.1628, 0.1661, 0.0147], ["N", 0.336, 0.4949, 0.0116], ["N", 0.5001, 0.8355, 0.013], ["N", 0.4926, 0.329, 0.0157], ["N", 0.6633, 0.6667, 0.0142], ["N", 0.8281, 0.0014, 0.0154], ["N", 0.6575, 0.1721, 0.0113], ["N", 0.8363, 0.5022, 0.0113], ["N", 0.9994, 0.8364, 0.0158], ["N", 0.0006, 0.3405, 0.0136], ["Ga", 0.1668, 0.6668, 0.0553], ["Ga", 0.3335, 0.0005, 0.0559], ["Ga", 0.1668, 0.1672, 0.0561], ["Ga", 0.334, 0.4986, 0.0546], ["Ga", 0.5003, 0.8338, 0.0551], ["Ga", 0.4991, 0.3328, 0.0565], ["Ga", 0.6654, 0.6666, 0.0558], ["Ga", 0.8322, 0.9995, 0.0565], ["Ga", 0.6642, 0.167, 0.0548], ["Ga", 0.8346, 0.4996, 0.055], ["Ga", 0.0008, 0.8341, 0.0569], ["Ga", 0.001, 0.3352, 0.0554], ["N", 0.0, 0.5, 0.0694], ["N", 0.1667, 0.8333, 0.0694], ["N", 0.0, 0.0, 0.0694], ["N", 0.1667, 0.3333, 0.0694], ["N", 0.3333, 0.6667, 0.0694], ["N", 0.3333, 0.1667, 0.0694], ["N", 0.5, 0.5, 0.0694], ["N", 0.6667, 0.8333, 0.0694], ["N", 0.5, 0.0, 0.0694], ["N", 0.6667, 0.3333, 0.0694], ["N", 0.8333, 0.6667, 0.0694], ["N", 0.8333, 0.1667, 0.0694], ["Ga", 0.0, 0.5, 0.1114], ["Ga", 0.1667, 0.8333, 0.1114], ["Ga", 0.0, 0.0, 0.1114], ["Ga", 0.1667, 0.3333, 0.1114], ["Ga", 0.3333, 0.6667, 0.1114], ["Ga", 0.3333, 0.1667, 0.1114], ["Ga", 0.5, 0.5, 0.1114], ["Ga", 0.6667, 0.8333, 0.1114], ["Ga", 0.5, 0.0, 0.1114], ["Ga", 0.6667, 0.3333, 0.1114], ["Ga", 0.8333, 0.6667, 0.1114], ["Ga", 0.8333, 0.1667, 0.1114], ["N", 0.1667, 0.6667, 0.1251], ["N", 0.3333, 1.0, 0.1251], ["N", 0.1667, 0.1667, 0.1251], ["N", 0.3333, 0.5, 0.1251], ["N", 0.5, 0.8333, 0.1251], ["N", 0.5, 0.3333, 0.1251], ["N", 0.6667, 0.6667, 0.1251], ["N", 0.8333, 1.0, 0.1251], ["N", 0.6667, 0.1667, 0.1251], ["N", 0.8333, 0.5, 0.1251], ["N", 0.0, 0.8333, 0.1251], ["N", 1.0, 0.3333, 0.1251], ["Ga", 0.1667, 0.6667, 0.167], ["Ga", 0.3333, 1.0, 0.167], ["Ga", 0.1667, 0.1667, 0.167], ["Ga", 0.3333, 0.5, 0.167], ["Ga", 0.5, 0.8333, 0.167], ["Ga", 0.5, 0.3333, 0.167], ["Ga", 0.6667, 0.6667, 0.167], ["Ga", 0.8333, 1.0, 0.167], ["Ga", 0.6667, 0.1667, 0.167], ["Ga", 0.8333, 0.5, 0.167], ["Ga", 0.0, 0.8333, 0.167], ["Ga", 1.0, 0.3333, 0.167], ["N", 0.0, 0.5, 0.1808], ["N", 0.1667, 0.8333, 0.1808], ["N", 0.0, 0.0, 0.1808], ["N", 0.1667, 0.3333, 0.1808], ["N", 0.3333, 0.6667, 0.1808], ["N", 0.3333, 0.1667, 0.1808], ["N", 0.5, 0.5, 0.1808], ["N", 0.6667, 0.8333, 0.1808], ["N", 0.5, 0.0, 0.1808], ["N", 0.6667, 0.3333, 0.1808], ["N", 0.8333, 0.6667, 0.1808], ["N", 0.8333, 0.1667, 0.1808], ["Ga", 0.0, 0.5, 0.2227], ["Ga", 0.1667, 0.8333, 0.2227], ["Ga", 0.0, 0.0, 0.2227], ["Ga", 0.1667, 0.3333, 0.2227], ["Ga", 0.3333, 0.6667, 0.2227], ["Ga", 0.3333, 0.1667, 0.2227], ["Ga", 0.5, 0.5, 0.2227], ["Ga", 0.6667, 0.8333, 0.2227], ["Ga", 0.5, 0.0, 0.2227], ["Ga", 0.6667, 0.3333, 0.2227], ["Ga", 0.8333, 0.6667, 0.2227], ["Ga", 0.8333, 0.1667, 0.2227], ["N", 0.1667, 0.6667, 0.2364], ["N", 0.3333, 1.0, 0.2364], ["N", 0.1667, 0.1667, 0.2364], ["N", 0.3333, 0.5, 0.2364], ["N", 0.5, 0.8333, 0.2364], ["N", 0.5, 0.3333, 0.2364], ["N", 0.6667, 0.6667, 0.2364], ["N", 0.8333, 1.0, 0.2364], ["N", 0.6667, 0.1667, 0.2364], ["N", 0.8333, 0.5, 0.2364], ["N", 0.0, 0.8333, 0.2364], ["N", 1.0, 0.3333, 0.2364], ["H", 0.3333, 1.0, 0.2583], ["H", 0.1667, 0.1667, 0.2583], ["H", 0.3333, 0.5, 0.2583], ["H", 0.5, 0.8333, 0.2583], ["H", 0.6667, 0.6667, 0.2583], ["H", 0.6667, 0.1667, 0.2583], ["H", 0.8333, 0.5, 0.2583], ["H", 0.0, 0.8333, 0.2583], ["H", 1.0, 0.3333, 0.2583], ["O", 0.8325, 0.1585, 0.964], ["Si", 0.0704, 0.7017, 0.7982], ["Si", 0.7845, 0.2575, 0.726], ["O", 0.6518, 0.9374, 0.7882], ["Er", 0.1279, 0.4066, 0.8203], ["O", 0.1588, 0.867, 0.9619], ["O", 0.1478, 0.5881, 0.6845], ["O", 0.8276, 0.3886, 0.7471], ["O", 0.449, 0.9499, 0.7632], ["O", 0.2399, 0.0086, 0.6315], ["O", 0.0707, 0.3912, 0.7706], ["O", 0.6045, 0.671, 0.8015], ["O", 0.6887, 0.8249, 0.9606], ["Si", 0.3318, 0.7859, 0.7697], ["Er", 0.7935, 0.3815, 0.7975], ["O", 0.0274, 0.7975, 0.8159], ["Si", 0.0351, 0.0592, 0.6717], ["O", 0.0514, 0.0727, 0.8777], ["Si", 0.1582, 0.1316, 0.8499], ["Si", 0.8042, 0.1838, 0.8538], ["O", 0.8758, 0.2603, 0.8236], ["Si", 0.298, 0.9076, 0.9422], ["O", 0.5302, 0.2865, 0.9235], ["O", 0.2286, 0.7546, 0.9249], ["O", 0.484, 0.4872, 0.7193], ["O", 0.3965, 0.2942, 0.6807], ["O", 0.5774, 0.564, 0.8547], ["Si", 0.8334, 0.8426, 0.9493], ["O", 0.1801, 0.9381, 0.7415], ["O", 0.2636, 0.4944, 0.735], ["Er", 0.9776, 0.6841, 0.9307], ["Er", 0.6735, 0.7372, 0.8845], ["Si", 0.6343, 0.817, 0.7044], ["O", 0.5607, 0.544, 0.9149], ["O", 0.6961, 0.7367, 0.6857], ["O", 0.9219, 0.1092, 0.9186], ["O", 0.4987, 0.2528, 0.7278], ["O", 0.0163, 0.5457, 0.8089], ["O", 0.8039, 0.1232, 0.6414], ["Si", 0.6716, 0.6162, 0.8261], ["Si", 0.6142, 0.0487, 0.7733], ["Si", 0.684, 0.7022, 0.6517], ["O", 0.5114, 0.8057, 0.8336], ["O", 0.3275, 0.6386, 0.9617], ["O", 0.8595, 0.8585, 0.7866], ["Si", 0.9871, 0.1534, 0.7262], ["Si", 0.389, 0.7344, 0.8588], ["Er", 0.4338, 0.063, 0.8707], ["O", 0.6876, 0.8346, 0.7372], ["O", 0.292, 0.2632, 0.9096], ["O", 0.971, 0.0021, 0.6411], ["O", 0.3076, 0.4829, 0.6782], ["O", 0.1334, 0.2288, 0.6718], ["O", 0.7833, 0.5116, 0.9231], ["O", 0.1977, 0.5014, 0.9137], ["O", 0.6579, 0.1732, 0.8605], ["Si", 0.0378, 0.6473, 0.678], ["Si", 0.6218, 0.4554, 0.9309], ["O", 0.6679, 0.3224, 0.6419], ["O", 0.3435, 0.9593, 0.6821], ["Si", 0.3859, 0.5494, 0.7117], ["O", 0.4366, 0.9555, 0.9605], ["O", 0.9387, 0.0457, 0.6992], ["O", 0.3243, 0.0308, 0.9181], ["O", 0.3471, 0.6883, 0.6414], ["Si", 0.2934, 0.3303, 0.6641], ["O", 0.7251, 0.5193, 0.8128], ["Si", 0.0385, 0.7967, 0.7379], ["Si", 0.6649, 0.9843, 0.6519], ["Si", 0.2279, 0.5589, 0.6579], ["Si", 0.9397, 0.1203, 0.8847], ["O", 0.2488, 0.7271, 0.7409], ["O", 0.4645, 0.7138, 0.707], ["O", 0.2041, 0.2962, 0.8488], ["O", 0.3437, 0.8479, 0.866], ["O", 0.017, 0.6909, 0.71], ["O", 0.2723, 0.5764, 0.8493], ["Si", 0.2172, 0.9407, 0.6633], ["Si", 0.5157, 0.3693, 0.706], ["O", 0.1489, 0.2362, 0.7367], ["O", 0.3251, 0.1776, 0.9625], ["O", 0.5304, 0.9812, 0.6386], ["O", 0.8681, 0.7294, 0.9648], ["O", 0.8195, 0.7005, 0.6402], ["O", 0.5428, 0.5645, 0.6419], ["Si", 0.3598, 0.196, 0.9289], ["O", 0.0523, 0.5521, 0.9568], ["O", 0.9085, 0.8218, 0.735], ["O", 0.6085, 0.4566, 0.9678], ["O", 0.285, 0.1027, 0.852], ["O", 0.468, 0.709, 0.886], ["O", 0.9602, 0.0006, 0.9624], ["O", 0.8568, 0.8164, 0.9164], ["O", 0.2389, 0.7868, 0.7963], ["Si", 0.5483, 0.7793, 0.8017], ["O", 0.3071, 0.3333, 0.6301], ["O", 0.9394, 0.2698, 0.7197], ["O", 0.6278, 0.1712, 0.7923], ["O", 0.9013, 0.512, 0.6664], ["O", 0.6718, 0.8409, 0.6382], ["O", 0.6649, 0.4548, 0.69], ["Er", 0.064, 0.5238, 0.7369], ["O", 0.9492, 0.2677, 0.8747], ["Si", 0.937, 0.8752, 0.817], ["Si", 0.7403, 0.386, 0.6717], ["Er", 0.335, 0.458, 0.887], ["O", 0.1263, 0.9896, 0.6824], ["O", 0.4132, 0.7079, 0.7807], ["Si", 0.9635, 0.1528, 0.951], ["O", 0.0082, 0.6827, 0.7644], ["O", 0.0412, 0.0375, 0.8244], ["O", 0.1099, 0.7716, 0.6549], ["O", 0.6543, 0.9522, 0.6864], ["O", 0.1148, 0.4513, 0.6352], ["O", 0.273, 0.3714, 0.789], ["O", 0.7933, 0.0278, 0.8658], ["Er", 0.3842, 0.0304, 0.7246], ["Si", 0.8367, 0.8906, 0.754], ["O", 0.1107, 0.2779, 0.9614], ["Si", 0.2062, 0.6002, 0.9388], ["Si", 0.1977, 0.3645, 0.7603], ["O", 0.905, 0.0583, 0.7533], ["O", 0.7361, 0.2685, 0.6937], ["O", 0.678, 0.1077, 0.7407], ["O", 0.8065, 0.7753, 0.8392]]}, "structure_after_r2scan": {"lattice_angstrom": [[9.567, 5.524, 0.0], [-9.567, 5.524, 0.0], [0.0, 0.0, 46.646]], "sites_fractional": [["Ga", 0.0127, 0.4963, 0.603], ["Ga", 0.1753, 0.8495, 0.6004], ["Ga", 0.9958, 0.9983, 0.6028], ["Ga", 0.174, 0.3331, 0.5997], ["Ga", 0.3377, 0.6731, 0.6019], ["Ga", 0.3266, 0.1556, 0.6013], ["Ga", 0.4946, 0.4987, 0.6039], ["Ga", 0.6668, 0.8306, 0.5972], ["Ga", 0.5067, 0.0011, 0.6009], ["Ga", 0.6685, 0.3321, 0.6037], ["Ga", 0.8335, 0.6675, 0.6026], ["Ga", 0.8309, 0.1606, 0.6032], ["N", 0.1687, 0.6739, 0.5894], ["N", 0.3453, 0.0029, 0.5852], ["N", 0.1634, 0.159, 0.5872], ["N", 0.3349, 0.5065, 0.5871], ["N", 0.5012, 0.8327, 0.5864], ["N", 0.4977, 0.3305, 0.5905], ["N", 0.6659, 0.6618, 0.5867], ["N", 0.8336, 0.9987, 0.5868], ["N", 0.6714, 0.1704, 0.5879], ["N", 0.8412, 0.5005, 0.591], ["N", 0.001, 0.8343, 0.5888], ["N", 0.0003, 0.3253, 0.5883], ["Ga", 0.167, 0.6678, 0.5466], ["Ga", 0.3355, 0.0007, 0.5446], ["Ga", 0.1659, 0.165, 0.5457], ["Ga", 0.3347, 0.5018, 0.5458], ["Ga", 0.4993, 0.8331, 0.5452], ["Ga", 0.4998, 0.3332, 0.5472], ["Ga", 0.6662, 0.6653, 0.5456], ["Ga", 0.8343, 0.001, 0.5456], ["Ga", 0.6674, 0.1673, 0.5463], ["Ga", 0.8345, 0.5001, 0.5473], ["Ga", 0.9996, 0.8336, 0.5464], ["Ga", 0.9992, 0.3314, 0.5462], ["N", 0.0, 0.5, 0.5321], ["N", 0.1667, 0.8333, 0.5321], ["N", 0.0, 0.0, 0.5321], ["N", 0.1667, 0.3333, 0.5321], ["N", 0.3333, 0.6667, 0.5321], ["N", 0.3333, 0.1667, 0.5321], ["N", 0.5, 0.5, 0.5321], ["N", 0.6667, 0.8333, 0.5321], ["N", 0.5, 0.0, 0.5321], ["N", 0.6667, 0.3333, 0.5321], ["N", 0.8333, 0.6667, 0.5321], ["N", 0.8333, 0.1667, 0.5321], ["Ga", 0.0, 0.5, 0.4901], ["Ga", 0.1667, 0.8333, 0.4901], ["Ga", 0.0, 0.0, 0.4901], ["Ga", 0.1667, 0.3333, 0.4901], ["Ga", 0.3333, 0.6667, 0.4901], ["Ga", 0.3333, 0.1667, 0.4901], ["Ga", 0.5, 0.5, 0.4901], ["Ga", 0.6667, 0.8333, 0.4901], ["Ga", 0.5, 0.0, 0.4901], ["Ga", 0.6667, 0.3333, 0.4901], ["Ga", 0.8333, 0.6667, 0.4901], ["Ga", 0.8333, 0.1667, 0.4901], ["N", 0.1667, 0.6667, 0.4764], ["N", 0.3333, 1.0, 0.4764], ["N", 0.1667, 0.1667, 0.4764], ["N", 0.3333, 0.5, 0.4764], ["N", 0.5, 0.8333, 0.4764], ["N", 0.5, 0.3333, 0.4764], ["N", 0.6667, 0.6667, 0.4764], ["N", 0.8333, 1.0, 0.4764], ["N", 0.6667, 0.1667, 0.4764], ["N", 0.8333, 0.5, 0.4764], ["N", 0.0, 0.8333, 0.4764], ["N", 1.0, 0.3333, 0.4764], ["Ga", 0.1667, 0.6667, 0.4345], ["Ga", 0.3333, 1.0, 0.4345], ["Ga", 0.1667, 0.1667, 0.4345], ["Ga", 0.3333, 0.5, 0.4345], ["Ga", 0.5, 0.8333, 0.4345], ["Ga", 0.5, 0.3333, 0.4345], ["Ga", 0.6667, 0.6667, 0.4345], ["Ga", 0.8333, 1.0, 0.4345], ["Ga", 0.6667, 0.1667, 0.4345], ["Ga", 0.8333, 0.5, 0.4345], ["Ga", 0.0, 0.8333, 0.4345], ["Ga", 1.0, 0.3333, 0.4345], ["N", 0.0, 0.5, 0.4207], ["N", 0.1667, 0.8333, 0.4207], ["N", 0.0, 0.0, 0.4207], ["N", 0.1667, 0.3333, 0.4207], ["N", 0.3333, 0.6667, 0.4207], ["N", 0.3333, 0.1667, 0.4207], ["N", 0.5, 0.5, 0.4207], ["N", 0.6667, 0.8333, 0.4207], ["N", 0.5, 0.0, 0.4207], ["N", 0.6667, 0.3333, 0.4207], ["N", 0.8333, 0.6667, 0.4207], ["N", 0.8333, 0.1667, 0.4207], ["Ga", 0.0, 0.5, 0.3788], ["Ga", 0.1667, 0.8333, 0.3788], ["Ga", 0.0, 0.0, 0.3788], ["Ga", 0.1667, 0.3333, 0.3788], ["Ga", 0.3333, 0.6667, 0.3788], ["Ga", 0.3333, 0.1667, 0.3788], ["Ga", 0.5, 0.5, 0.3788], ["Ga", 0.6667, 0.8333, 0.3788], ["Ga", 0.5, 0.0, 0.3788], ["Ga", 0.6667, 0.3333, 0.3788], ["Ga", 0.8333, 0.6667, 0.3788], ["Ga", 0.8333, 0.1667, 0.3788], ["N", 0.1667, 0.6667, 0.3651], ["N", 0.3333, 1.0, 0.3651], ["N", 0.1667, 0.1667, 0.3651], ["N", 0.3333, 0.5, 0.3651], ["N", 0.5, 0.8333, 0.3651], ["N", 0.5, 0.3333, 0.3651], ["N", 0.6667, 0.6667, 0.3651], ["N", 0.8333, 1.0, 0.3651], ["N", 0.6667, 0.1667, 0.3651], ["N", 0.8333, 0.5, 0.3651], ["N", 0.0, 0.8333, 0.3651], ["N", 1.0, 0.3333, 0.3651], ["H", 0.3333, 1.0, 0.3432], ["H", 0.1667, 0.1667, 0.3432], ["H", 0.3333, 0.5, 0.3432], ["H", 0.5, 0.8333, 0.3432], ["H", 0.6667, 0.6667, 0.3432], ["H", 0.6667, 0.1667, 0.3432], ["H", 0.8333, 0.5, 0.3432], ["H", 0.0, 0.8333, 0.3432], ["H", 1.0, 0.3333, 0.3432], ["Ga", 0.0095, 0.5065, 0.9968], ["Ga", 0.1655, 0.8387, 0.0009], ["Ga", 0.9967, 0.001, 0.003], ["Ga", 0.1618, 0.3283, 0.9983], ["Ga", 0.3356, 0.6656, 0.9996], ["Ga", 0.3295, 0.1658, 0.0005], ["Ga", 0.5086, 0.4952, 0.999], ["Ga", 0.6666, 0.8347, 0.9995], ["Ga", 0.4915, 0.9963, 0.998], ["Ga", 0.6592, 0.3451, 0.9993], ["Ga", 0.8335, 0.6706, 0.0023], ["Ga", 0.8287, 0.1707, 0.0024], ["N", 0.1694, 0.6713, 0.0132], ["N", 0.3319, 0.0017, 0.0143], ["N", 0.1638, 0.1659, 0.0143], ["N", 0.3359, 0.4942, 0.0115], ["N", 0.5011, 0.8348, 0.0128], ["N", 0.4935, 0.3289, 0.0157], ["N", 0.6645, 0.6662, 0.0141], ["N", 0.8293, 0.0011, 0.0153], ["N", 0.6576, 0.1712, 0.0114], ["N", 0.8376, 0.5021, 0.0114], ["N", 0.0005, 0.8369, 0.0155], ["N", 0.0015, 0.3404, 0.0135], ["Ga", 0.1668, 0.6671, 0.0551], ["Ga", 0.3335, 0.0005, 0.0556], ["Ga", 0.1669, 0.1672, 0.0558], ["Ga", 0.3339, 0.4983, 0.0545], ["Ga", 0.5004, 0.8338, 0.055], ["Ga", 0.4989, 0.3327, 0.0565], ["Ga", 0.6655, 0.6666, 0.0558], ["Ga", 0.8323, 0.9994, 0.0563], ["Ga", 0.6639, 0.167, 0.0547], ["Ga", 0.8348, 0.4997, 0.0549], ["Ga", 0.001, 0.8343, 0.0566], ["Ga", 0.0013, 0.3354, 0.0552], ["N", 0.0, 0.5, 0.0694], ["N", 0.1667, 0.8333, 0.0694], ["N", 0.0, 0.0, 0.0694], ["N", 0.1667, 0.3333, 0.0694], ["N", 0.3333, 0.6667, 0.0694], ["N", 0.3333, 0.1667, 0.0694], ["N", 0.5, 0.5, 0.0694], ["N", 0.6667, 0.8333, 0.0694], ["N", 0.5, 0.0, 0.0694], ["N", 0.6667, 0.3333, 0.0694], ["N", 0.8333, 0.6667, 0.0694], ["N", 0.8333, 0.1667, 0.0694], ["Ga", 0.0, 0.5, 0.1114], ["Ga", 0.1667, 0.8333, 0.1114], ["Ga", 0.0, 0.0, 0.1114], ["Ga", 0.1667, 0.3333, 0.1114], ["Ga", 0.3333, 0.6667, 0.1114], ["Ga", 0.3333, 0.1667, 0.1114], ["Ga", 0.5, 0.5, 0.1114], ["Ga", 0.6667, 0.8333, 0.1114], ["Ga", 0.5, 0.0, 0.1114], ["Ga", 0.6667, 0.3333, 0.1114], ["Ga", 0.8333, 0.6667, 0.1114], ["Ga", 0.8333, 0.1667, 0.1114], ["N", 0.1667, 0.6667, 0.1251], ["N", 0.3333, 1.0, 0.1251], ["N", 0.1667, 0.1667, 0.1251], ["N", 0.3333, 0.5, 0.1251], ["N", 0.5, 0.8333, 0.1251], ["N", 0.5, 0.3333, 0.1251], ["N", 0.6667, 0.6667, 0.1251], ["N", 0.8333, 1.0, 0.1251], ["N", 0.6667, 0.1667, 0.1251], ["N", 0.8333, 0.5, 0.1251], ["N", 0.0, 0.8333, 0.1251], ["N", 1.0, 0.3333, 0.1251], ["Ga", 0.1667, 0.6667, 0.167], ["Ga", 0.3333, 1.0, 0.167], ["Ga", 0.1667, 0.1667, 0.167], ["Ga", 0.3333, 0.5, 0.167], ["Ga", 0.5, 0.8333, 0.167], ["Ga", 0.5, 0.3333, 0.167], ["Ga", 0.6667, 0.6667, 0.167], ["Ga", 0.8333, 1.0, 0.167], ["Ga", 0.6667, 0.1667, 0.167], ["Ga", 0.8333, 0.5, 0.167], ["Ga", 0.0, 0.8333, 0.167], ["Ga", 1.0, 0.3333, 0.167], ["N", 0.0, 0.5, 0.1808], ["N", 0.1667, 0.8333, 0.1808], ["N", 0.0, 0.0, 0.1808], ["N", 0.1667, 0.3333, 0.1808], ["N", 0.3333, 0.6667, 0.1808], ["N", 0.3333, 0.1667, 0.1808], ["N", 0.5, 0.5, 0.1808], ["N", 0.6667, 0.8333, 0.1808], ["N", 0.5, 0.0, 0.1808], ["N", 0.6667, 0.3333, 0.1808], ["N", 0.8333, 0.6667, 0.1808], ["N", 0.8333, 0.1667, 0.1808], ["Ga", 0.0, 0.5, 0.2227], ["Ga", 0.1667, 0.8333, 0.2227], ["Ga", 0.0, 0.0, 0.2227], ["Ga", 0.1667, 0.3333, 0.2227], ["Ga", 0.3333, 0.6667, 0.2227], ["Ga", 0.3333, 0.1667, 0.2227], ["Ga", 0.5, 0.5, 0.2227], ["Ga", 0.6667, 0.8333, 0.2227], ["Ga", 0.5, 0.0, 0.2227], ["Ga", 0.6667, 0.3333, 0.2227], ["Ga", 0.8333, 0.6667, 0.2227], ["Ga", 0.8333, 0.1667, 0.2227], ["N", 0.1667, 0.6667, 0.2364], ["N", 0.3333, 1.0, 0.2364], ["N", 0.1667, 0.1667, 0.2364], ["N", 0.3333, 0.5, 0.2364], ["N", 0.5, 0.8333, 0.2364], ["N", 0.5, 0.3333, 0.2364], ["N", 0.6667, 0.6667, 0.2364], ["N", 0.8333, 1.0, 0.2364], ["N", 0.6667, 0.1667, 0.2364], ["N", 0.8333, 0.5, 0.2364], ["N", 0.0, 0.8333, 0.2364], ["N", 1.0, 0.3333, 0.2364], ["H", 0.3333, 1.0, 0.2583], ["H", 0.1667, 0.1667, 0.2583], ["H", 0.3333, 0.5, 0.2583], ["H", 0.5, 0.8333, 0.2583], ["H", 0.6667, 0.6667, 0.2583], ["H", 0.6667, 0.1667, 0.2583], ["H", 0.8333, 0.5, 0.2583], ["H", 0.0, 0.8333, 0.2583], ["H", 1.0, 0.3333, 0.2583], ["O", 0.8295, 0.1569, 0.9642], ["Si", 0.0566, 0.695, 0.8009], ["Si", 0.7708, 0.2507, 0.7271], ["O", 0.637, 0.928, 0.7883], ["Er", 0.1201, 0.4061, 0.8222], ["O", 0.1597, 0.8652, 0.9612], ["O", 0.138, 0.594, 0.687], ["O", 0.8153, 0.3827, 0.7482], ["O", 0.434, 0.9463, 0.7648], ["O", 0.2377, 0.9994, 0.6321], ["O", 0.0552, 0.392, 0.7721], ["O", 0.5901, 0.6594, 0.8018], ["O", 0.6893, 0.82, 0.9605], ["Si", 0.3171, 0.7823, 0.772], ["Er", 0.7889, 0.3768, 0.7981], ["O", 0.0101, 0.7894, 0.8181], ["Si", 0.0271, 0.0602, 0.6724], ["O", 0.0493, 0.075, 0.8794], ["Si", 0.1521, 0.1283, 0.8509], ["Si", 0.7993, 0.1835, 0.8542], ["O", 0.8718, 0.2606, 0.8241], ["Si", 0.299, 0.9047, 0.9416], ["O", 0.5361, 0.2836, 0.9242], ["O", 0.2285, 0.7513, 0.9244], ["O", 0.4612, 0.4774, 0.7197], ["O", 0.3766, 0.293, 0.6798], ["O", 0.561, 0.5499, 0.8552], ["Si", 0.8338, 0.8389, 0.9488], ["O", 0.158, 0.9303, 0.7439], ["O", 0.2439, 0.4898, 0.7357], ["Er", 0.9786, 0.6815, 0.931], ["Er", 0.6661, 0.7201, 0.8856], ["Si", 0.6204, 0.8097, 0.7052], ["O", 0.5672, 0.5401, 0.915], ["O", 0.6792, 0.7268, 0.6863], ["O", 0.91, 0.1032, 0.9186], ["O", 0.4684, 0.2376, 0.7271], ["O", 0.0067, 0.5413, 0.8124], ["O", 0.7976, 0.1178, 0.6418], ["Si", 0.6561, 0.6037, 0.8266], ["Si", 0.6013, 0.0427, 0.7742], ["Si", 0.6721, 0.6963, 0.6522], ["O", 0.5106, 0.7993, 0.8349], ["O", 0.3266, 0.6366, 0.9616], ["O", 0.8443, 0.8568, 0.7888], ["Si", 0.9732, 0.1466, 0.7273], ["Si", 0.3893, 0.7313, 0.8601], ["Er", 0.4305, 0.0625, 0.8706], ["O", 0.6716, 0.8274, 0.7381], ["O", 0.3015, 0.2635, 0.9082], ["O", 0.9695, 0.0007, 0.6415], ["O", 0.289, 0.4831, 0.6788], ["O", 0.1133, 0.2304, 0.6728], ["O", 0.7892, 0.5074, 0.9242], ["O", 0.2016, 0.4974, 0.9137], ["O", 0.6525, 0.1719, 0.8611], ["Si", 0.0217, 0.6456, 0.6808], ["Si", 0.6276, 0.4521, 0.9315], ["O", 0.6623, 0.3201, 0.6426], ["O", 0.3294, 0.9489, 0.6846], ["Si", 0.3672, 0.5447, 0.7125], ["O", 0.4363, 0.9521, 0.9603], ["O", 0.9296, 0.0381, 0.7004], ["O", 0.3287, 0.0298, 0.9177], ["O", 0.3346, 0.6854, 0.6417], ["Si", 0.2725, 0.3312, 0.6644], ["O", 0.7144, 0.5101, 0.8136], ["Si", 0.0181, 0.7864, 0.7411], ["Si", 0.6577, 0.9805, 0.6526], ["Si", 0.2107, 0.5636, 0.6591], ["Si", 0.9341, 0.12, 0.8849], ["O", 0.232, 0.7223, 0.7434], ["O", 0.45, 0.7092, 0.7079], ["O", 0.1984, 0.2935, 0.8493], ["O", 0.3515, 0.8509, 0.8669], ["O", 0.0001, 0.6842, 0.7131], ["O", 0.2691, 0.5745, 0.8504], ["Si", 0.2089, 0.9379, 0.6647], ["Si", 0.4909, 0.3585, 0.706], ["O", 0.133, 0.2322, 0.7388], ["O", 0.3264, 0.1774, 0.962], ["O", 0.5239, 0.9789, 0.6392], ["O", 0.8717, 0.7279, 0.9646], ["O", 0.8077, 0.6949, 0.6406], ["O", 0.5311, 0.5606, 0.6416], ["Si", 0.3651, 0.1956, 0.9286], ["O", 0.0527, 0.5513, 0.9564], ["O", 0.886, 0.8076, 0.7379], ["O", 0.6115, 0.4548, 0.968], ["O", 0.2776, 0.0965, 0.8523], ["O", 0.4668, 0.7014, 0.887], ["O", 0.9587, 0.9981, 0.9618], ["O", 0.8544, 0.8098, 0.916], ["O", 0.225, 0.7856, 0.7985], ["Si", 0.5368, 0.7709, 0.8025], ["O", 0.2858, 0.3338, 0.6307], ["O", 0.9251, 0.2627, 0.7207], ["O", 0.6231, 0.1677, 0.7935], ["O", 0.8853, 0.5091, 0.6701], ["O", 0.6644, 0.8371, 0.6386], ["O", 0.6421, 0.443, 0.6908], ["Er", 0.0498, 0.5205, 0.7381], ["O", 0.9444, 0.2685, 0.8753], ["Si", 0.9213, 0.8689, 0.8191], ["Si", 0.725, 0.3799, 0.6733], ["Er", 0.3338, 0.4529, 0.886], ["O", 0.1292, 0.0026, 0.6829], ["O", 0.3964, 0.7018, 0.7829], ["Si", 0.9587, 0.1494, 0.9507], ["O", 0.9918, 0.6719, 0.7673], ["O", 0.0294, 0.0302, 0.8266], ["O", 0.0911, 0.7702, 0.6579], ["O", 0.6458, 0.9464, 0.687], ["O", 0.0879, 0.4629, 0.6377], ["O", 0.2569, 0.3722, 0.7905], ["O", 0.7917, 0.0297, 0.865], ["Er", 0.3584, 0.0186, 0.7269], ["Si", 0.8184, 0.8835, 0.756], ["O", 0.1069, 0.274, 0.961], ["Si", 0.2065, 0.597, 0.9383], ["Si", 0.1803, 0.3627, 0.7618], ["O", 0.8889, 0.0511, 0.7542], ["O", 0.7201, 0.2615, 0.6951], ["O", 0.664, 0.1007, 0.7416], ["O", 0.7888, 0.7638, 0.8406]]}, "definitions": "The barrier for holes is the channel's valence edge less the insulator's, and that for electrons is the insulator's conduction edge less the channel's. By our own rule, the glass's valence edge passes over one filled level for every 20 anions, which in oxides usually puts it 0.2 to 0.7 eV under the highest, and with nitrogen can put it further. Its conduction edge passes over up to as many empty levels that are spread over fewer than ten atoms.", "run_times": ["r²SCAN and HSE06 on the channel's crystal in our DFT code (4 atoms): 11 s on 16 vCPUs (Intel Xeon).", "melt, quench and vibrations of the glass with PET-MAD, 6 runs (116 atoms): 2,197 to 2,399 s each on 4 vCPUs (AMD EPYC).", "r²SCAN relaxation of the glass in our DFT code, 6 runs (116 atoms): 163 to 704 s each on 16 vCPUs (AMD EPYC, Intel Xeon).", "levels of the glass in our DFT code, once with HSE06 and twice with dielectric-dependent PBE0, 6 runs (116 atoms): 194 to 747 s each on 16 vCPUs (AMD EPYC, Intel Xeon).", "melt and quench of the insulator on the channel with PET-MAD, 10 runs (293 atoms): 1,230 to 1,949 s each on 16 vCPUs (AMD EPYC).", "r²SCAN relaxation of the stack in our DFT code, 10 runs (383 atoms): 354 to 1,063 s each on 16 vCPUs (AMD EPYC, Intel Xeon)."]}